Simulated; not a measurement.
{"formula": "BaSO4", "space_group": "Pnma", "property": "the electronic and static permittivities, Born charges and optical vibrations at Γ", "method": {"name": "the dielectric response, starting from the crystal as relaxed in B3LYP", "program": "our DFT code", "run_in": "B3LYP", "as_run": ["Our DFT code calculated the response to a field and the vibrations at Γ by perturbation theory in B3LYP, for the relaxed crystal. The force constants come from a coarser k-mesh than usual, and are corrected by the change that r²SCAN shows between the two."], "by_quantity": ["birefringence: B3LYP, of the electrons alone, at long wavelengths; in size", "refractive index: B3LYP, of the electrons alone, at long wavelengths"], "in_general": "Perturbation theory gives the electronic permittivity and, except in most magnets, the Born charges. Where it can't take the ground state's functional, another stands in. Harmonic vibrations give the ions' part. Against measurements, r²SCAN's electronic permittivity was typically 5% off (HSE06's 2%), at worst 31% high or 66% low, and the top frequency 3%. Across 120 crystals, r²SCAN's static permittivity was typically 4% off below 20, and 21% above. Our DFT code gives the electrons' response and force constants. A repeat uses VASP. Our own scripts take slopes where runs give only forces or Berry phases, impose symmetry and sum rules, find the modes, and apply Gonze and Lee's formulas."}, "notes": ["Our DFT code calculated the response to a field and the vibrations at Γ by perturbation theory in B3LYP, for the relaxed crystal. The force constants come from a coarser k-mesh than usual, and are corrected by the change that r²SCAN shows between the two."], "structure": {"cell": {"a": 8.981, "b": 5.597, "c": 7.266}, "sites": [["Ba", "4c", 0.1861, 0.25, 0.1564], ["S", "4c", 0.0605, 0.25, 0.6887], ["O", "4c", 0.1789, 0.25, 0.5474], ["O", "4c", 0.4109, 0.25, 0.8922], ["O", "8d", 0.0788, 0.0343, 0.8076]], "relaxed_in": "B3LYP", "starting_structure": "a measured one from the Crystallography Open Database"}, "values": {"electronic_permittivity": 2.58, "static_permittivity": 14.6, "refractive_index": 1.608, "birefringence": 0.012, "lowest_optical_vibration_at_Γ_in_cm⁻¹": 29, "highest_vibration_at_Γ_without_the_longitudinal_shift_in_cm⁻¹": 1218, "highest_vibration_at_Γ_with_the_longitudinal_shift_in_cm⁻¹": 1232}, "notes_on_the_results": {"notes": ["Electronic permittivity ε∞, with the ions held: 2.61 along a, 2.57 along b and 2.58 along c, with a mean of 2.58. Well below the gap and above the vibrations, the mean gives a refractive index of 1.608, and the birefringence is 0.012.", "Born charges in e, as means over directions: Ba +2.73, S +3.50, O1 −1.53 (principal values −2.29, −1.19 and −1.10), O2 −1.50 (principal values −2.44, −1.05 and −0.99), O3 −1.60 (principal values −2.29, −1.29 and −1.23).", "Static permittivity, with the ions free and the cell held: 8.76 along a, 26.0 along b and 9.12 along c, with a mean of 14.6. Of the 12.1 that the ions add to the mean, 6.98 comes from the vibration at 45 cm⁻¹ (kinetic energy 65% O, 25% Ba and 10% S) and 1.51 from that at 106 cm⁻¹ (53% O, 32% Ba and 15% S). The polar vibrations' mean frequency, weighted by what each adds and taken over inverse squares, is 56 cm⁻¹.", "Optical vibrations at Γ, without the longitudinal shift, run from 29 to 1218 cm⁻¹, and number 69. The lowest one's kinetic energy is 73% Ba and 27% O, and the highest one's 54% O and 46% S. With the field that a long polar wave brings, the highest frequency in any direction is 1232 cm⁻¹."]}, "run_times": {"this_calculation": ["Our DFT code, B3LYP DFPT Γ-point phonons with their ground state (24 atoms, 12 k-points): 29 min on 16 vCPUs (AMD EPYC).", "Our DFT code, r²SCAN DFPT Γ-point phonons with their ground state, 2 runs (24 atoms): 86 s (12 k-points) and 4.1 min (24 k-points) on 16 vCPUs.", "Our DFT code, B3LYP single point (24 atoms, 8 k-points): 46 s on 16 vCPUs (AMD EPYC).", "Our DFT code, B3LYP DFPT permittivity and Born charges with their ground state (24 atoms, 8 k-points): 4.5 min on 16 vCPUs (AMD EPYC).", "Together these used 11 vCPU-hours."]}}